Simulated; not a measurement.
{"material": "amorphous Sc₀.₆La₀.₄O₁.₅ on monolayer MoS₂", "family": "amorphous insulators on monolayer channels", "design": {"channel": "MoS2", "host": "Sc", "guest": "La", "share": 0.4, "nitrogen": 0}, "what": "one periodic stack of amorphous Sc₀.₆La₀.₄O₁.₅ and monolayer MoS₂, with two interfaces", "formula": "La18Mo12Sc26H8O70S24", "method": "A stack is periodic, with one perfect trigonal prismatic sheet of 12 formula units between the two faces of a film of the insulator. The film was melted and quenched alone by the learned potential PET-MAD, with every mass set to 25 u, and four hydrogens on each face, which extra anions balance (two H₂O in an oxide). Restraints kept it within 21 Å, the anions apart, and each hydrogen on an anion near its face. That potential, with D3's dispersion, laid the sheet on the film and set the stack's height. Then r²SCAN+rVV10 relaxed its atoms for up to about eight steps at Γ, and r²SCAN at one other k-point lined up the sheet and the film's middle by the potentials at their atoms. The insulator's edges are medians over 6 cells of the glass alone, which PET-MAD quenched and r²SCAN relaxed. They are from PBE0 with 1/ε∞ of exact exchange, in one snapshot of PET-MAD's zero-point and 300 K vibrations. The sheet is cut from the 2H crystal, as r²SCAN+rVV10 relaxes that. Its edges are the free sheet's in HSE06, each moved as spin–orbit coupling moves r²SCAN's. The code is our DFT code, but for the crystal, the spin–orbit shifts and the glass's ε∞, which are VASP's.", "check_against_measurements": {"summary": "This method failed its check, against 20 barriers for holes by photoemission on MoS₂ and WS₂ of one or more layers. A change of insulator was 1.31 eV off (root mean square), where 0.5 was allowed and predicting no change gives 1.28. The values were 1.0 eV off, and the worst, one each of TiO₂ and ZnO, 2.5 eV. Three changes of channel on silica were 0.95 eV off, against 0.57. Six conduction edges by internal photoemission were from 0.4 eV too low to 1.4 eV too high. These figures are from before hydrogen was tethered to the anions in the melt. The channel's gap, which the barrier for electrons subtracts, is unchecked, as are the density, the permittivity and the bonds.", "properties": {}}, "caveats": ["The barriers rest on the dipoles of the film's faces, which the potential and the assumed amount of hydrogen set, and the standard errors leave that out. The potential feels no long-range field, and nothing keeps a film unpolarised. So a stack's barriers are for the film's middle, between faces whose own can differ by 2 eV. An insulator that is grown on a sheet may meet it quite differently, and its screening of the sheet's gap isn't included.", "A stack has a gap if r²SCAN gives it over 0.3 eV at its one k-point. The others are averaged in, and the mean is unsound if they are the majority.", "By our own rule, a cell is partly crystallised if its cations' strongest Bragg peak is over half a perfect crystal's. Glassy ones have 0.15 to 0.4 of it, and some lie between.", "The hybrid's gaps of these glasses can miss those of real films by about 2 eV either way. Silica's is 9.9 eV against a measured 8.9 (Afanas'ev and Stesmans, 2000).", "The quick quench leaves defects in some films, such as molecules of water, or silicon with under four anions."], "this_stack": {"electron_barrier_ev": 3.645, "hole_barrier_ev": -0.111, "r2scan_gap_at_one_k_point_ev": 1.161}, "mean_of_all_stacks": {"electron_barrier_ev": 3.569, "hole_barrier_ev": -0.037, "percent_with_a_gap": 100.0}, "partly_crystallised": false, "strongest_bragg_peak_of_the_cations": 0.275, "closest_pair_across_without_hydrogen": {"atoms": "S–O", "angstrom": 2.92}, "hydrogens_on_no_anion": 0, "oxygens_with_two_or_more_hydrogens": 0, "quench_ps": 14.1, "structure_from_learned_potential": {"lattice_angstrom": [[11.0, 0.0, 0.0], [-5.5, 9.526, 0.0], [0.0, 0.0, 25.479]], "sites_fractional": [["Mo", 0.1891, 0.6614, 0.0568], ["S", 0.8545, 0.3266, 0.9969], ["S", 0.8547, 0.3281, 0.1175], ["Mo", 0.3559, 0.9938, 0.0556], ["S", 0.0233, 0.6602, 0.995], ["S", 0.0219, 0.662, 0.1173], ["Mo", 0.1886, 0.1609, 0.0555], ["S", 0.8536, 0.8273, 0.9952], ["S", 0.8558, 0.8276, 0.1173], ["Mo", 0.3552, 0.4932, 0.0572], ["S", 0.0208, 0.1611, 0.9952], ["S", 0.0226, 0.1616, 0.1169], ["Mo", 0.5212, 0.8279, 0.0573], ["S", 0.1904, 0.4953, 0.9963], ["S", 0.1881, 0.4947, 0.1179], ["Mo", 0.5212, 0.3263, 0.0562], ["S", 0.1883, 0.9937, 0.9949], ["S", 0.1878, 0.9937, 0.1155], ["Mo", 0.6884, 0.661, 0.0568], ["S", 0.3558, 0.3282, 0.9951], ["S", 0.3551, 0.324, 0.1168], ["Mo", 0.8541, 0.9938, 0.0564], ["S", 0.5215, 0.6614, 0.9964], ["S", 0.5221, 0.6609, 0.1183], ["Mo", 0.6869, 0.1594, 0.0567], ["S", 0.3557, 0.8261, 0.9955], ["S", 0.3541, 0.8282, 0.1179], ["Mo", 0.8553, 0.4952, 0.0568], ["S", 0.5226, 0.1617, 0.9947], ["S", 0.5221, 0.1618, 0.117], ["Mo", 0.0209, 0.8263, 0.0557], ["S", 0.6872, 0.4932, 0.996], ["S", 0.6875, 0.4938, 0.1177], ["Mo", 0.0229, 0.3282, 0.0567], ["S", 0.6867, 0.9931, 0.9958], ["S", 0.6885, 0.9949, 0.1179], ["O", 0.1127, 0.8511, 0.6605], ["O", 0.5793, 0.7438, 0.3399], ["O", 0.3187, 0.0506, 0.5876], ["O", 0.6972, 0.1676, 0.4337], ["O", 0.3538, 0.0426, 0.2246], ["La", 0.56, 0.8094, 0.6601], ["Sc", 0.9711, 0.8852, 0.4823], ["O", 0.6683, 0.3948, 0.6085], ["O", 0.9101, 0.4644, 0.8063], ["O", 0.5337, 0.0269, 0.6445], ["O", 0.3852, 0.1403, 0.4326], ["O", 0.6916, 0.1621, 0.3268], ["O", 0.5085, 0.4313, 0.3015], ["La", 0.8976, 0.8065, 0.6981], ["O", 0.0269, 0.9598, 0.5553], ["Sc", 0.847, 0.5139, 0.5611], ["O", 0.2292, 0.5321, 0.5221], ["La", 0.3097, 0.8601, 0.283], ["Sc", 0.207, 0.3469, 0.7072], ["La", 0.4154, 0.3691, 0.39], ["O", 0.0216, 0.4122, 0.8852], ["O", 0.3151, 0.6232, 0.3013], ["O", 0.3544, 0.0849, 0.332], ["O", 0.9185, 0.5103, 0.4207], ["O", 0.2903, 0.775, 0.8249], ["Sc", 0.454, 0.3423, 0.7666], ["O", 0.3532, 0.3596, 0.4881], ["O", 0.2708, 0.33, 0.788], ["Sc", 0.1969, 0.0131, 0.3928], ["O", 0.8002, 0.9672, 0.6871], ["O", 0.5137, 0.7925, 0.447], ["La", 0.2756, 0.1907, 0.2662], ["O", 0.1369, 0.438, 0.6555], ["La", 0.3109, 0.0971, 0.6738], ["O", 0.0273, 0.5959, 0.6056], ["O", 0.0798, 0.8279, 0.4267], ["La", 0.3943, 0.6705, 0.7833], ["O", 0.2, 0.2897, 0.3345], ["La", 0.507, 0.6222, 0.2569], ["O", 0.2082, 0.9775, 0.8661], ["O", 0.3394, 0.1196, 0.7675], ["La", 0.4658, 0.6178, 0.5069], ["O", 0.8865, 0.4839, 0.3168], ["O", 0.5465, 0.8777, 0.2484], ["O", 0.0792, 0.0824, 0.4334], ["O", 0.251, 0.8202, 0.5368], ["O", 0.7898, 0.2464, 0.7188], ["O", 0.6888, 0.3926, 0.5036], ["Sc", 0.941, 0.8677, 0.2771], ["O", 0.0067, 0.8398, 0.7797], ["Sc", 0.1734, 0.4571, 0.3458], ["Sc", 0.5274, 0.1239, 0.3773], ["O", 0.776, 0.8345, 0.473], ["Sc", 0.742, 0.5076, 0.4375], ["O", 0.5165, 0.8045, 0.5736], ["Sc", 0.6837, 0.2286, 0.6475], ["O", 0.0749, 0.7848, 0.2947], ["La", 0.9115, 0.0799, 0.5907], ["O", 0.7831, 0.9785, 0.3886], ["O", 0.1611, 0.4859, 0.759], ["O", 0.6113, 0.3484, 0.8114], ["Sc", 0.8274, 0.3271, 0.3714], ["La", 0.4366, 0.2183, 0.519], ["Sc", 0.0209, 0.3632, 0.8091], ["O", 0.8201, 0.5619, 0.7061], ["O", 0.3018, 0.5082, 0.4068], ["O", 0.3993, 0.385, 0.6882], ["Sc", 0.1128, 0.8413, 0.5797], ["La", 0.7513, 0.3622, 0.8847], ["Sc", 0.6738, 0.9719, 0.3176], ["O", 0.9423, 0.6965, 0.5213], ["O", 0.8542, 0.117, 0.5055], ["O", 0.3117, 0.4039, 0.2239], ["La", 0.1219, 0.0879, 0.7985], ["O", 0.8609, 0.0051, 0.2921], ["Sc", 0.4027, 0.7214, 0.3783], ["Sc", 0.9861, 0.1116, 0.3566], ["O", 0.5703, 0.5748, 0.7674], ["Sc", 0.7644, 0.2442, 0.5091], ["Sc", 0.0084, 0.666, 0.3598], ["O", 0.813, 0.6657, 0.3698], ["O", 0.3468, 0.718, 0.7032], ["O", 0.9948, 0.3008, 0.3834], ["O", 0.1239, 0.1342, 0.7018], ["O", 0.6273, 0.1396, 0.8732], ["O", 0.19, 0.6705, 0.3798], ["Sc", 0.4402, 0.9413, 0.5715], ["Sc", 0.7043, 0.7549, 0.3984], ["Sc", 0.7218, 0.5187, 0.3089], ["O", 0.8352, 0.2543, 0.5975], ["O", 0.7557, 0.6798, 0.2626], ["Sc", 0.7521, 0.3924, 0.7524], ["Sc", 0.7008, 0.9838, 0.4565], ["La", 0.1256, 0.65, 0.4742], ["O", 0.0803, 0.0092, 0.3313], ["O", 0.574, 0.2969, 0.7054], ["Sc", 0.6183, 0.4843, 0.6657], ["O", 0.0973, 0.2648, 0.5651], ["La", 0.4553, 0.0247, 0.819], ["La", 0.1066, 0.6138, 0.6909], ["La", 0.1167, 0.2955, 0.4753], ["O", 0.9505, 0.4307, 0.5188], ["O", 0.5671, 0.0965, 0.5284], ["O", 0.6828, 0.683, 0.6477], ["O", 0.4697, 0.921, 0.3552], ["O", 0.583, 0.9252, 0.7708], ["O", 0.8426, 0.6231, 0.8846], ["Sc", 0.0775, 0.4347, 0.5811], ["La", 0.0602, 0.7243, 0.8413], ["O", 0.6404, 0.3618, 0.3815], ["O", 0.59, 0.5665, 0.4357], ["Sc", 0.7745, 0.0687, 0.7468], ["O", 0.9399, 0.1577, 0.7959], ["O", 0.0611, 0.0062, 0.2198], ["H", 0.0061, 0.0419, 0.2036], ["H", 0.5846, 0.9314, 0.2167], ["H", 0.2479, 0.4109, 0.2], ["H", 0.3331, 0.0237, 0.1879], ["H", 0.0631, 0.3962, 0.9157], ["H", 0.6459, 0.6012, 0.7921], ["H", 0.2169, 0.998, 0.9033], ["H", 0.8112, 0.6664, 0.91]]}, "structure_after_r2scan": {"lattice_angstrom": [[11.0, 0.0, 0.0], [-5.5, 9.526, 0.0], [0.0, 0.0, 25.479]], "sites_fractional": [["Mo", 0.1713, 0.623, 0.0586], ["S", 0.8365, 0.2884, 0.9968], ["S", 0.8373, 0.2889, 0.1191], ["Mo", 0.3383, 0.9561, 0.0579], ["S", 0.006, 0.6223, 0.9969], ["S", 0.0038, 0.6224, 0.1198], ["Mo", 0.1706, 0.1227, 0.0577], ["S", 0.8367, 0.7896, 0.997], ["S", 0.838, 0.7901, 0.1197], ["Mo", 0.3383, 0.4548, 0.0589], ["S", 0.0041, 0.1228, 0.9962], ["S", 0.0043, 0.1241, 0.1186], ["Mo", 0.5043, 0.7893, 0.0584], ["S", 0.174, 0.4574, 0.9976], ["S", 0.1703, 0.4552, 0.1195], ["Mo", 0.5035, 0.2872, 0.0581], ["S", 0.1705, 0.9552, 0.9968], ["S", 0.1695, 0.9549, 0.1179], ["Mo", 0.6713, 0.6233, 0.0584], ["S", 0.3379, 0.2892, 0.9967], ["S", 0.3372, 0.2865, 0.1196], ["Mo", 0.8376, 0.9564, 0.0579], ["S", 0.504, 0.6222, 0.9974], ["S", 0.5048, 0.6227, 0.12], ["Mo", 0.67, 0.1222, 0.0575], ["S", 0.3379, 0.7889, 0.9969], ["S", 0.3377, 0.7902, 0.12], ["Mo", 0.8382, 0.4562, 0.0581], ["S", 0.5032, 0.1216, 0.9963], ["S", 0.5052, 0.1221, 0.1194], ["Mo", 0.0029, 0.7878, 0.0578], ["S", 0.6697, 0.4554, 0.9972], ["S", 0.671, 0.4554, 0.1195], ["Mo", 0.0043, 0.2897, 0.0575], ["S", 0.6698, 0.9551, 0.9965], ["S", 0.6716, 0.9569, 0.1192], ["O", 0.1257, 0.8625, 0.661], ["O", 0.5845, 0.7533, 0.3389], ["O", 0.3244, 0.0616, 0.5862], ["O", 0.7044, 0.1776, 0.4322], ["O", 0.3475, 0.041, 0.2218], ["La", 0.5682, 0.8248, 0.6572], ["Sc", 0.9756, 0.893, 0.4835], ["O", 0.6716, 0.4089, 0.6079], ["O", 0.9173, 0.4772, 0.8059], ["O", 0.5401, 0.0409, 0.6432], ["O", 0.3926, 0.1536, 0.4328], ["O", 0.697, 0.1731, 0.3252], ["O", 0.5136, 0.4374, 0.3001], ["La", 0.9073, 0.8251, 0.6935], ["O", 0.0207, 0.9586, 0.559], ["Sc", 0.8526, 0.5215, 0.5602], ["O", 0.2381, 0.5446, 0.5232], ["La", 0.3135, 0.8658, 0.2853], ["Sc", 0.212, 0.3571, 0.7066], ["La", 0.4211, 0.379, 0.3913], ["O", 0.015, 0.4128, 0.8873], ["O", 0.3193, 0.6279, 0.2991], ["O", 0.3613, 0.0969, 0.3324], ["O", 0.9259, 0.5214, 0.4188], ["O", 0.2929, 0.7905, 0.822], ["Sc", 0.4597, 0.3522, 0.7652], ["O", 0.3608, 0.373, 0.488], ["O", 0.2783, 0.3445, 0.7865], ["Sc", 0.2021, 0.0242, 0.3939], ["O", 0.8059, 0.9838, 0.6856], ["O", 0.5224, 0.8039, 0.4456], ["La", 0.2845, 0.2001, 0.2683], ["O", 0.1395, 0.4478, 0.6561], ["La", 0.3187, 0.11, 0.6723], ["O", 0.0338, 0.61, 0.6046], ["O", 0.0848, 0.8376, 0.4259], ["La", 0.4043, 0.6877, 0.7816], ["O", 0.2068, 0.3022, 0.3336], ["La", 0.5124, 0.6299, 0.2577], ["O", 0.2059, 0.9862, 0.8657], ["O", 0.3459, 0.1317, 0.7678], ["La", 0.4738, 0.6304, 0.5064], ["O", 0.8928, 0.4937, 0.3153], ["O", 0.5481, 0.8854, 0.2475], ["O", 0.0849, 0.0934, 0.4334], ["O", 0.256, 0.8299, 0.5361], ["O", 0.7967, 0.2616, 0.7171], ["O", 0.698, 0.4041, 0.5024], ["Sc", 0.9464, 0.8755, 0.2774], ["O", 0.0015, 0.8539, 0.7783], ["Sc", 0.1775, 0.4686, 0.3462], ["Sc", 0.5343, 0.1354, 0.3775], ["O", 0.7833, 0.8459, 0.4714], ["Sc", 0.7517, 0.5222, 0.4371], ["O", 0.5267, 0.8215, 0.5713], ["Sc", 0.6884, 0.2435, 0.6458], ["O", 0.079, 0.7942, 0.2927], ["La", 0.9124, 0.0894, 0.5904], ["O", 0.7888, 0.9884, 0.3865], ["O", 0.1705, 0.5036, 0.7599], ["O", 0.6193, 0.3616, 0.8114], ["Sc", 0.8328, 0.3374, 0.3703], ["La", 0.4481, 0.2357, 0.5197], ["Sc", 0.0302, 0.3781, 0.8091], ["O", 0.8279, 0.5777, 0.706], ["O", 0.3048, 0.5206, 0.4078], ["O", 0.4005, 0.3888, 0.6857], ["Sc", 0.1174, 0.8465, 0.58], ["La", 0.7595, 0.3778, 0.8834], ["Sc", 0.6806, 0.9835, 0.3165], ["O", 0.9463, 0.7028, 0.519], ["O", 0.859, 0.1268, 0.5048], ["O", 0.3176, 0.411, 0.2181], ["La", 0.1259, 0.1005, 0.7968], ["O", 0.8687, 0.0171, 0.2901], ["Sc", 0.4108, 0.7323, 0.3783], ["Sc", 0.9924, 0.1223, 0.3563], ["O", 0.5762, 0.5842, 0.7592], ["Sc", 0.7723, 0.2557, 0.5073], ["Sc", 0.0137, 0.6764, 0.359], ["O", 0.821, 0.6782, 0.3685], ["O", 0.3569, 0.7291, 0.7016], ["O", 0.9999, 0.3105, 0.3822], ["O", 0.1276, 0.1426, 0.7025], ["O", 0.6165, 0.1548, 0.8834], ["O", 0.199, 0.6852, 0.3759], ["Sc", 0.4462, 0.9554, 0.57], ["Sc", 0.7118, 0.7662, 0.3973], ["Sc", 0.7268, 0.5253, 0.309], ["O", 0.8407, 0.2735, 0.5959], ["O", 0.7612, 0.6879, 0.2619], ["Sc", 0.7593, 0.4067, 0.7509], ["Sc", 0.7081, 0.9945, 0.4552], ["La", 0.1329, 0.6603, 0.4731], ["O", 0.0869, 0.0195, 0.331], ["O", 0.5813, 0.312, 0.7054], ["Sc", 0.623, 0.4996, 0.666], ["O", 0.1021, 0.2752, 0.5657], ["La", 0.4594, 0.0396, 0.8208], ["La", 0.1136, 0.6264, 0.69], ["La", 0.1226, 0.3091, 0.4753], ["O", 0.9608, 0.4416, 0.5171], ["O", 0.5755, 0.1108, 0.5278], ["O", 0.6902, 0.6973, 0.6457], ["O", 0.4785, 0.9329, 0.3553], ["O", 0.5902, 0.9461, 0.7731], ["O", 0.8633, 0.6376, 0.8928], ["Sc", 0.0846, 0.4462, 0.5808], ["La", 0.063, 0.7367, 0.8346], ["O", 0.6492, 0.3747, 0.3807], ["O", 0.598, 0.5783, 0.4347], ["Sc", 0.781, 0.0849, 0.7455], ["O", 0.9478, 0.1753, 0.7943], ["O", 0.0655, 0.0154, 0.2179], ["H", 0.0078, 0.0585, 0.2141], ["H", 0.5841, 0.9448, 0.217], ["H", 0.2367, 0.4228, 0.2166], ["H", 0.2809, 0.0032, 0.1934], ["H", 0.0534, 0.386, 0.916], ["H", 0.6598, 0.6206, 0.7806], ["H", 0.2136, 0.0027, 0.903], ["H", 0.8272, 0.6929, 0.9081]]}, "definitions": "The barrier for holes is the channel's valence edge less the insulator's, and that for electrons is the insulator's conduction edge less the channel's. By our own rule, the glass's valence edge passes over one filled level for every 20 anions, which in oxides usually puts it 0.2 to 0.7 eV under the highest, and with nitrogen can put it further. Its conduction edge passes over up to as many empty levels that are spread over fewer than ten atoms.", "run_times": ["r²SCAN and HSE06 on the channel in our DFT code, 2 runs (3 to 12 atoms): 8 to 30 s each on 16 vCPUs (AMD EPYC, Intel Xeon).", "melt, quench and vibrations of the glass with PET-MAD, 6 runs (100 atoms): 1,692 to 2,012 s each on 4 vCPUs (AMD EPYC).", "r²SCAN relaxation of the glass in our DFT code, 6 runs (100 atoms): 200 to 399 s each on 16 vCPUs (AMD EPYC, Intel Xeon).", "levels of the glass in our DFT code, once with HSE06 and twice with dielectric-dependent PBE0, 6 runs (100 atoms): 235 to 506 s each on 16 vCPUs (AMD EPYC, Intel Xeon).", "melt and quench of the film with PET-MAD, 16 runs (122 atoms): 839 to 2,504 s each on 4 vCPUs (AMD EPYC, Intel Xeon).", "relaxation of the sheet on the film with PET-MAD and D3, 16 runs (158 atoms): 248 to 758 s each on 4 vCPUs (AMD EPYC, Intel Xeon).", "r²SCAN+rVV10 relaxation of the stack in our DFT code, 15 runs (158 atoms): 78 to 184 s each on 16 vCPUs (AMD EPYC, Intel Xeon).", "r²SCAN+rVV10 relaxation of the stack in our DFT code, with no result as it stopped with an error, 2 runs: 358 to 585 s each on 16 vCPUs (AMD EPYC)."]}